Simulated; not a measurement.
{"formula": "ZnS", "space_group": "P3m1", "property": "point defect", "of": {"defect": "F on S's site", "site": ["S", "1a", 0, 0, 0.3442]}, "method": {"name": "DD-RSH-CAM supercell at one k-point, with the atoms held where r²SCAN left them after a search in PBEsol, and corrected for its size", "program": "VASP 6.6.1, with our DFT code for the band gap and the permittivities, and pydefect 0.10.1 for the correction", "known_error": "Seventeen donors' levels were 0.19 eV from measured ones on average, but the six deeper than 0.1 eV were 0.4 off and the worst 1.7."}, "notes": ["VASP then ran DD-RSH-CAM on four of the defect's structures and on the perfect cell, with the atoms held. Those are the states that were stable in r²SCAN or might become so, and the hybrid hasn't tested any other charge. The valence-band top is the perfect cell's highest level, moved by r²SCAN's step from its k-point to the true top, and the gap of 4.1 eV is DD-RSH-CAM's by our DFT code. DD-RSH-CAM's share of exact exchange falls from 100% at short range to 18% at long range, which is the inverse of the crystal's electronic permittivity, and is half way between at 0.4 Å.", "Only the nearest neighbours are listed, so longer bonds may be left out.", "The remaining notes are on the crystal's structure and ground state.", "The gap in r²SCAN is typically 20 to 30% too narrow, by our tests."], "caution": "Some of these results are doubtful; see the notes after them.", "structure": {"cell": {"a": 3.81, "c": 24.91}, "sites": [["Zn", "1a", 0, 0, 0], ["Zn", "1a", 0, 0, 0.2504], ["Zn", "1a", 0, 0, 0.6253], ["Zn", "1b", "1/3", "2/3", 0.1251], ["Zn", "1b", "1/3", "2/3", 0.3755], ["Zn", "1b", "1/3", "2/3", 0.7502], ["Zn", "1c", "2/3", "1/3", 0.5004], ["Zn", "1c", "2/3", "1/3", 0.8751], ["S", "1a", 0, 0, 0.0937], ["S", "1a", 0, 0, 0.3442], ["S", "1a", 0, 0, 0.719], ["S", "1b", "1/3", "2/3", 0.2189], ["S", "1b", "1/3", "2/3", 0.4691], ["S", "1b", "1/3", "2/3", 0.8439], ["S", "1c", "2/3", "1/3", 0.594], ["S", "1c", "2/3", "1/3", 0.9688]], "relaxed_in": "r²SCAN", "starting_structure": "a calculated one from the Materials Project"}, "values": {"host_band_gap_eV": 4.1, "stable_charges": [1, -1], "transition_levels": [{"charges": "+1/-1", "above_valence_band_eV": 3.09, "below_conduction_band_eV": 1.01}]}, "ground_state": {"method": "r²SCAN", "program": "our DFT code", "energy_above_hull_meV_per_atom": 0, "magnetic_order": "none"}, "notes_on_the_results": {"notes": ["Charges from +1 to −1 were calculated, in a supercell of 112 atoms whose images lie 10.1 Å apart. There, at one mean-value k-point, away from Γ, VASP relaxed 15 defect structures with PBEsol, and then, with r²SCAN, the best at each charge that the defect held. A relaxation stops, often at its first step in the second functional, once it is predicted to gain under 4 meV more in the first or 8 meV in the second, and that gain is counted. One that runs out of steps may have up to 50 meV left. The size correction (after Kumagai and Oba) uses a static permittivity of 8.5 to 8.6 by axis. Of three sites it is on the one that is lowest at a charge of +1, by 0.03 and 0.05 eV in PBEsol. Its other charges were started only there, and on another site its levels may differ. Of the eight sites that S has, only three were calculated.", "As the Fermi level rises through the gap, the defect's charge goes from +1 to −1. (+1/−1) lies 3.09 eV above the valence-band top and 1.01 eV below the conduction-band bottom. It takes more than one electron at once (negative U), and there the charge 0 lies 0.21 eV higher.", "Counting from the valence-band top, the study from r²SCAN's energies, in HSE06's gap of 3.4 eV, has (+1/−1) at 2.53 eV. That puts (+1/−1) 0.86 eV below HSE06's conduction-band bottom.", "At a charge of +1, it has 2 Zn at 2.08 Å, where S had 4 Zn at 2.33 Å (of which 2 Zn are now 2.74 to 3.19 Å away), and lies 0.4 Å off the site. At a charge of −1, it has 2 Zn at 1.98 Å, where S had 4 Zn at 2.33 Å (of which 2 Zn are now 2.67 to 2.93 Å away), and lies 1.2 Å off the site, and one Zn atom has moved 0.8 Å towards the defect's site.", "Another form of this crystal is 1 meV per atom lower, so this one may be unstable to a distortion that this supercell can't hold."]}, "run_times": {"this_property": ["Our DFT code, r²SCAN DFPT permittivity and Born charges with their ground state (16 atoms, 98 k-points, further k-points of its own for the field's response): 42 s on 16 vCPUs (AMD EPYC).", "Our DFT code, RPA@r²SCAN dielectric matrix at one q-point with its ground state (16 atoms, 4 k-points, 1,306 empty bands, 150 eV screening cutoff): 41 s on 16 vCPUs (AMD EPYC).", "Our DFT code, DD-RSH-CAM single point (16 atoms, 36 k-points): 49 s on 16 vCPUs (AMD EPYC).", "Our DFT code, r²SCAN single point (16 atoms, 36 k-points): 10 s on 4 vCPUs (AMD EPYC).", "Our DFT code, HSE06 single point (16 atoms, 36 k-points): 42 s on 16 vCPUs (AMD EPYC).", "Our DFT code, r²SCAN single point with band energies (16 atoms, 144 k-points, bands at 4 k-points): 22 s on 4 vCPUs (AMD EPYC).", "Our DFT code, r²SCAN DFPT Γ-point phonons, permittivity and Born charges with their ground state (16 atoms, 98 k-points, further k-points of its own for the field's response): 89 s on 16 vCPUs (AMD EPYC).", "pydefect, finite-size charge corrections, 25 runs: 2 to 5 s each on 4 vCPUs, summing to 69 s.", "Its runs, timed or not, include those on the perfect crystal, and the semilocal search for the defect's structures."]}}